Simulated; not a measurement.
{"formula": "AuSn3", "space_group": "I-42m", "property": "Mössbauer parameters", "of": {"nucleus": "119Sn"}, "method": {"name": "r²SCAN", "program": "dft", "known_error": "In our tests its isomer shifts missed 27 measured ones by 0.12 mm/s on average, and its splittings were typically a quarter off, and too large for tin(II)."}, "notes": ["The parameters are for atoms at rest. Velocities are for the γ ray of 23.87 keV. The splitting has the sign of eQVzz, for the excited level's tabulated quadrupole moment Q of −132 mb (Stone, IAEA, INDC(NDS)-0833, 2021). A site's number counts its element's sites in the structure's order.", "The isomer shift is against CaSnO₃ or SnO₂, from the density at the nucleus by a straight line that is fitted to the measured shifts of 27 sites. How well it ranks similar crystals hasn't been tested.", "Spin–orbit coupling is left out, which can move the gradients at and beside Au and Sn. In our tests it moved some heavy elements' by next to nothing, and Bi's in Bi₂Se₃ by over half.", "The remaining notes are on the crystal's structure and ground state.", "r²SCAN puts grey tin, the reference for Sn, about 0.1 eV per atom too far below white tin, the metal (against the real difference in Mehl et al., arXiv:2010.07168). So a metal's formation energy can be about 0.1 eV too high for each Sn atom, as our fit to measured intermetallics also finds, with a wide scatter. That changes its energy above the hull only where elemental Sn is a competing phase."], "caution": "The crystal's structure or ground state is in some doubt; see the notes after the results.", "structure": {"cell": {"a": 11.816, "c": 5.708}, "sites": [["Au", "8f", 0.2939, 0, 0], ["Sn", "8g", 0.3607, 0, 0.5], ["Sn", "8i", 0.0921, 0.0921, 0.267], ["Sn", "8i", 0.2199, 0.2199, 0.8831]], "relaxed_in": "r²SCAN", "starting_structure": "a calculated one from the Alexandria database"}, "values": {"sites": {"Sn1": {"isomer_shift_mm_per_s": 2.77, "quadrupole_splitting_mm_per_s": 0.09, "Vzz_1e21_V_per_m2": -1.07, "asymmetry": 0.11, "Vzz_axis": "at 68° to its shortest bond (to Au)"}, "Sn2": {"isomer_shift_mm_per_s": 2.85, "quadrupole_splitting_mm_per_s": 0.52, "Vzz_1e21_V_per_m2": -6.09, "asymmetry": 0.35, "Vzz_axis": "at 63° to its shortest bond (to Au)"}, "Sn3": {"isomer_shift_mm_per_s": 2.54, "quadrupole_splitting_mm_per_s": -0.52, "Vzz_1e21_V_per_m2": 6.16, "asymmetry": 0.34, "Vzz_axis": "at 76° to its shortest bond (to Au)"}}, "mean_isomer_shift_mm_per_s": 2.72}, "ground_state": {"method": "r²SCAN", "program": "dft", "energy_above_hull_meV_per_atom": 121, "magnetic_order": "none"}, "notes_on_the_results": {"notes": ["At Sn1, a coarser mesh of k-points changes the quadrupole splitting by 0.02 mm/s.", "By Löwdin's projections, Sn1's valence shell holds 1.74 s and 2.41 p electrons, of which the p orbital along the axis of Vzz holds 0.83 electrons, and the two across it 0.79 each on average; Sn2's valence shell holds 1.69 s and 2.37 p electrons, of which the p orbital along the axis of Vzz holds 0.79 electrons, and the two across it 0.79 each on average; Sn3's valence shell holds 1.60 s and 2.51 p electrons, of which the p orbital along the axis of Vzz holds 0.79 electrons, and the two across it 0.86 each on average. These counts move charge from anions to cations, so they compare only between sites with like neighbours, and to about 0.03 electron. In our tests an imbalance of under 0.2 electron followed the gradient poorly. In a few test crystals an s electron was worth about +3.6 mm/s of shift, and a p electron −0.4.", "The remaining notes are on the crystal's structure and ground state.", "The crystal's relaxation moved far from the starting structure."]}, "run_times": {"this_property": ["r²SCAN single point with electric field gradients, 2 runs (16 atoms): 19 s (648 k-points) and 24 s (320 k-points) on 16 vCPUs.", "r²SCAN single point (16 atoms, 320 k-points): 22 s on 16 vCPUs (AMD EPYC).", "Together these used 17 vCPU-minutes."]}}